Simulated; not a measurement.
{"defect": "interstitial Ga", "place": "0.2 Å into the amorphous Al₂O₃ from interface 1, amorphous InGaZn₄O₇ under amorphous Al₂O₃", "stack": "amorphous Al₂O₃ on amorphous InGaZn₄O₇", "series": ["interstitial Ga in a stack of amorphous Al₂O₃ on amorphous InGaZn₄O₇, by its depth at interface 1, amorphous InGaZn₄O₇ under amorphous Al₂O₃"], "model": "The clean cell has 273 atoms and is 11.0 × 11.0 Å in the plane. It repeats 14 Å of amorphous InGaZn₄O₇ and 11 Å of amorphous Al₂O₃, with no vacuum. The periodic stack has 14 Å of amorphous InGaZn₄O₇ and 11 Å of amorphous Al₂O₃, with two abrupt interfaces and no hydrogen. Both glasses were melted and quenched together, with walls to keep their cations from mixing, on the learned potential NEP89, and then annealed on the learned potential PET-MAD, while a restraint kept the layers from polarising along the normal. This one was chosen from 10 that r²SCAN relaxed, by their energies, gaps, built-in fields and odd coordinations. r²SCAN aged it by keeping whichever of 490 local disturbances lowered it, and relaxed its atoms and its period at a fixed area. The disorder of so small a cell leaves a built-in field of about 0.6 V/nm in the amorphous Al₂O₃, in r²SCAN. It is one model of many possible local structures.", "method": "Plane-wave PAW DFT in our DFT code, with waves that fade out about a cutoff of 510 eV and end at 561, the one k-point (¼, ¼, ¼) and 0.01 eV of Gaussian smearing. The meta-GGA r²SCAN and the screened hybrid HSE06 each relaxed all the atoms, at a fixed lattice. The learned potential PET-MAD, which knows no charge, relaxed 132 starts near this site and proposed 32 forms. Rough neutral single points, and then the relaxed states' orbitals, suggested which charges could be stable with the Fermi level between about -0.1 and 4.0 eV on HSE06's scale below. No charge past ±4 was tried, nor past ±2 in a cell that differs from the clean one only by an O atom or an added H. r²SCAN relaxed the likeliest forms, and some that were built by rule, with the charge +3, +2, +1 or 0. In each charge that it held, it also relaxed any new form among the lowest two that another learned potential found from those forms and 32 or more distortions. That search had two rounds, whose starts and forms are counted together, repeats included. The second had more and other distortions, and handed up to twice as many forms to r²SCAN. HSE06 relaxed the lowest of them and further starts, with the charge +3, +2 or +1. Each charge's lowest state was then solved again, in every functional, with a free spin and a search for lower electronic states. A charge counts only if it stays at the defect. Its periodic images are removed by this study's own solution of Komsa and Pasquarello's model, with a Gaussian charge and a fitted dipole between layers of calculated permittivity, lined up at the far atoms. As a check, HSE06 relaxed each state again in a cell of twice the area, without that search. A layer's band edges are calculated apart, in the same functional on a k-mesh, and lined up by the potential at its inner atoms. They are the bulk material's, and lack a thin layer's confinement, though a monolayer's are those of the lone sheet. A crystal's have r²SCAN's shift from spin–orbit coupling, which nothing else has, and a glass's lie in the tails of its bands. No energy has vibrations or temperature.", "known_errors": "Against 10 measured levels of dangling bonds at Si and SiC under SiO₂, HSE06 was 0.58 eV off on average (28% of the gap). That failed our check, as it did no better between like cases than predicting no change. On Si its +1/0 levels were on average 0.31 eV too low (28%), and its 0/−1 levels 0.13 eV too high (12%). On SiC those of a C adatom over a second-layer C, which may not be the measured centre, were 2.01 eV too high (62%). Against 46 measured levels of main-group defects in bulk crystals, placed in the middle of such stacks' channels, HSE06 gave a value for 43, and was 0.13 eV off on average (7% of the gap). That missed our marks, but beat predicting no change between like cases. Against 24 measured levels of transition metals placed likewise, HSE06 was 0.18 eV off on average (13% of the gap). That passed our check. Against 9 measured levels in insulators, which are less surely assigned, HSE06 gave a value for 7, and was 0.54 eV off on average (8% of the insulator's calculated gap), mostly too low. That missed our marks, but beat predicting no change between like cases. Against 36 measured valence offsets at insulators, HSE06 was 0.73 eV off on average (36% of their size), mostly too low. That missed our marks, but beat predicting no change between like cases. HSE06's isotropic hyperfine couplings were a median of 22% from 9 measured ones. That missed our marks, but beat predicting no change between like cases. A 4×4 k-mesh moved r²SCAN's formation energies of seven defects by up to 0.03 eV (about 1%) in a stack on Si that is 12 Å wide, and a Si vacancy's by 0.18 eV (about 5%) in one of 11 Å. The search for forms had one round unless the method says two, and it can miss a lower one, above all in a glass. After one round, a harder search put some charge over 0.1 eV lower in r²SCAN in 18 of 70 random defects, by 0.55 eV on average (19% of those formation energies) and up to 1.3. After two, a third round did so in 8 of 50 others, by 0.47 eV on average (23% of those formation energies) and up to 1.0. A state with fewer than two unpaired electrons had our DFT code's light search for lower electronic states, and its standard one lowered none of 180 such states. In 139 defects, VASP's r²SCAN levels on the same structures differed by 0.02 eV on average (0.8% of the first layer's HSE06 gap).", "notes": ["In HSE06 these atoms have left their sites in the clean stack, by up to 2.5 Å: in charge +3, Zn61. The energies and levels of such a charge include that rearrangement.", "In HSE06's charge +3 the added atom has pushed one of the stack's own over 2 Å away. The place given is the added atom's, and the trap may lie several Å from it.", "A cell of twice the area moves HSE06's energy of charge +3 by +0.21 eV and +2 by -0.21 eV, so the values aren't converged to better than that.", "The defect may have further levels in its own layer's wider gap, since a charge whose orbital lies in the bands of amorphous InGaZn₄O₇ can't be kept on it here.", "In charge +3 it lies 1.0 Å into the amorphous InGaZn₄O₇ from interface 1, amorphous InGaZn₄O₇ under amorphous Al₂O₃.", "In HSE06 the valence band of amorphous Al₂O₃ reaches into the gap of amorphous InGaZn₄O₇, to 0.14 eV, so a level or a Fermi level under that lies in that band.", "At a level outside the gap of amorphous InGaZn₄O₇, one of the two charges would in time give its carrier to those bands. It stays at the defect here, since this thin cell's gap is wider or its own atoms hold it."], "conventions": "Edges, levels and orbitals count from each functional's own valence edge of amorphous InGaZn₄O₇, where that layer comes nearest to the defect. A formation energy has the Fermi level there, and exchanges atoms with α-Ga. A solid element has its r²SCAN structure, a dense k-mesh, and no spin unless it's Cr, Mn, Fe, Co or Ni. A hybrid's energy for a metal is a doubtful zero, as the program often warned there of an unstable state, and its search lowered Co and Ni by 0.1 to 0.3 eV an atom. Atoms keep their numbers in the clean stack. The near atoms' places count from the defect's centre, with z across the layers. Each is at its periodic image nearest that, so a bond may cross the cell's edge. An IAO charge is an atom's charge in our DFT code's intrinsic atomic orbitals. A distortion includes any shift of whole layers against each other, which so small a cell can exaggerate.", "band_edges_eV": {"HSE06": {"amorphous InGaZn₄O₇": {"valence": 0.0, "conduction": 2.47}, "amorphous Al₂O₃": {"valence": 0.14, "conduction": 5.58}}, "HISS": {"amorphous InGaZn₄O₇": {"valence": 0.0, "conduction": 3.4}, "amorphous Al₂O₃": {"valence": 0.05, "conduction": 6.56}}, "TASK": {"amorphous InGaZn₄O₇": {"valence": 0.0, "conduction": 2.25}, "amorphous Al₂O₃": {"valence": 0.01, "conduction": 6.12}}, "r²SCAN": {"amorphous InGaZn₄O₇": {"valence": 0.0, "conduction": 1.32}, "amorphous Al₂O₃": {"valence": 0.09, "conduction": 4.46}}}, "lowest held charges as the Fermi level rises through the gap of amorphous InGaZn₄O₇": {"HSE06": ["+3"], "HISS": ["+3", "+1"], "TASK": ["+3", "+1"], "r²SCAN": ["+3"]}, "charge_transition_levels": [{"charges": "+3/+2", "eV": {"HSE06": 3.09, "HISS": 3.67, "TASK": 2.64, "r²SCAN": 2.24}, "against amorphous InGaZn₄O₇": {"over the conduction edge": ["HSE06", "HISS", "TASK", "r²SCAN"]}, "in_HSE06": {"both_charges_can_be_the_lowest": false, "mass_weighted_distortion_angstrom_root_u": 26.9, "note": "The two charges differ in their bonds, so the distortion and any relaxation energy include that rebonding, which may have a barrier.", "from the edges of amorphous InGaZn₄O₇, eV": {"over_valence": 3.09, "under_conduction": -0.62}, "from the edges of amorphous Al₂O₃, eV": {"over_valence": 2.95, "under_conduction": 2.49}, "at the fixed atoms of charge +2": {"vertical_level_eV": 0.94, "relaxation_energy_eV": 2.14}, "eV in a cell of twice the area": 2.68}}, {"charges": "+3/+1", "eV": {"HSE06": 2.49, "HISS": 3.0, "TASK": 1.95, "r²SCAN": 1.66}, "against amorphous InGaZn₄O₇": {"over the conduction edge": ["HSE06", "r²SCAN"], "in the gap": ["HISS", "TASK"]}, "in_HSE06": {"both_charges_can_be_the_lowest": true, "mass_weighted_distortion_angstrom_root_u": 27.8, "note": "The two charges differ in their bonds, so the distortion and any relaxation energy include that rebonding, which may have a barrier.", "from the edges of amorphous InGaZn₄O₇, eV": {"over_valence": 2.49, "under_conduction": -0.01}, "from the edges of amorphous Al₂O₃, eV": {"over_valence": 2.35, "under_conduction": 3.09}, "eV in a cell of twice the area": 2.33}}, {"charges": "+2/+1", "eV": {"HSE06": 1.89, "HISS": 2.32, "TASK": 1.26, "r²SCAN": 1.08}, "against amorphous InGaZn₄O₇": {"in the gap": ["HSE06", "HISS", "TASK", "r²SCAN"]}, "in_HSE06": {"both_charges_can_be_the_lowest": false, "mass_weighted_distortion_angstrom_root_u": 9.2, "note": "The two charges differ in their bonds, so the distortion and any relaxation energy include that rebonding, which may have a barrier.", "from the edges of amorphous InGaZn₄O₇, eV": {"over_valence": 1.89, "under_conduction": 0.59}, "from the edges of amorphous Al₂O₃, eV": {"over_valence": 1.75, "under_conduction": 3.69}, "at the fixed atoms of charge +1": {"vertical_level_eV": 0.71, "relaxation_energy_eV": 1.17}, "eV in a cell of twice the area": 1.98}}], "U = E(q+1) + E(q−1) − 2E(q), in eV, by q": {"+2": {"HSE06": -1.2, "HISS": -1.35, "TASK": -1.38, "r²SCAN": -1.16}}, "charge_states": [{"charge": "+3", "formation_energy_eV": {"HSE06": -6.55, "HISS": -8.15, "r²SCAN": -4.13}, "in_HSE06": {"net_spin_moment_mu_B": 0, "atoms": [{"atom": "Ga274", "bonds_angstrom": {"O245": 1.822, "O123": 1.868, "O122": 1.872, "O239": 1.937}, "bond_angles_degrees": [90.9, 97.6, 109.7, 111.1, 120.3, 123.3], "iao_charge": 1.05}, {"atom": "Zn23", "bonds_angstrom": {"O138": 1.973, "O81": 1.974, "O111": 2.017, "O74": 2.061}, "bond_angles_degrees": [87.2, 92.6, 98.0, 102.9, 115.3, 157.0], "iao_charge": 1.5, "iao_charge_in_the_clean_stack": 1.51}, {"atom": "O122", "bonds_angstrom": {"Ga274": 1.872, "Zn28": 2.0, "Zn61": 2.158, "In22": 2.292}, "bond_angles_degrees": [85.1, 85.9, 94.3, 111.2, 114.7, 151.6], "iao_charge": -1.06, "iao_charge_in_the_clean_stack": -1.24}, {"atom": "Zn61", "bonds_angstrom": {"O81": 1.878, "O219": 1.992, "O239": 2.056, "O122": 2.158, "Zn62": 2.774}, "iao_charge": 1.49, "iao_charge_in_the_clean_stack": 1.51}, {"atom": "O123", "bonds_angstrom": {"Ga274": 1.868, "Zn52": 1.979, "Zn53": 2.014, "Zn28": 2.073}, "bond_angles_degrees": [92.0, 96.8, 107.2, 109.2, 122.2, 122.8], "iao_charge": -1.16, "iao_charge_in_the_clean_stack": -1.4}, {"atom": "O245", "bonds_angstrom": {"Al163": 1.811, "Ga274": 1.822, "Al146": 1.845}, "bond_angles_degrees": [107.6, 124.8, 125.7], "iao_charge": -0.84, "iao_charge_in_the_clean_stack": -1.02}, {"atom": "Zn62", "bonds_angstrom": {"O142": 1.888, "O114": 1.9, "O258": 1.981, "Zn61": 2.774}, "bond_angles_degrees": [68.4, 78.1, 89.3, 103.6, 126.1, 136.4], "iao_charge": 1.5, "iao_charge_in_the_clean_stack": 1.52}, {"atom": "O81", "bonds_angstrom": {"Ga10": 1.801, "Zn61": 1.878, "Zn23": 1.974}, "bond_angles_degrees": [102.5, 112.5, 126.8], "iao_charge": -1.1, "iao_charge_in_the_clean_stack": -1.11}], "new_bonds_angstrom": {"Zn61–Zn62": 2.77, "Zn61–O81": 1.88, "Zn61–O219": 1.99, "Zn62–O258": 1.98, "O122–Ga274": 1.87, "O123–Ga274": 1.87, "O239–Ga274": 1.94, "O245–Ga274": 1.82}, "broken_bonds_angstrom": {"Zn23–O122": 2.57, "Zn61–O123": 3.4, "Zn61–O245": 4.47, "Zn62–O81": 2.95, "Zn62–O239": 3.29, "Zn64–O219": 3.04}, "largest_move_of_a_host_atom_angstrom": {"within 5 Å": 2.5, "beyond": 0.39}, "included_correction_for_periodic_images_eV": 0.54, "near_atoms_angstrom": {"O245": [-1.21, 1.2, -0.31], "Ga274": [0.37, 1.35, -1.21], "O228": [0.08, -0.65, 1.75], "Al146": [-2.24, -0.32, -0.18], "O123": [0.68, -0.2, -2.19], "O255": [-1.5, -1.94, -0.02], "O239": [1.97, 1.92, -0.28], "Al168": [1.65, -1.54, 1.82], "Zn52": [2.3, -1.06, -1.43], "O215": [1.95, -2.24, 0.1], "Al144": [-1.26, -1.93, 1.91], "Al163": [-1.36, 2.64, 0.77], "Zn34": [0.09, -3.1, -0.16], "O70": [2.5, 0.07, 1.93], "Al149": [-0.71, 0.12, 3.19], "O257": [-1.06, 2.09, 2.38], "Zn53": [-0.8, -1.27, -3.05], "O122": [0.59, 2.4, -2.74], "Zn28": [1.21, 0.88, -3.88], "Zn61": [2.64, 2.57, -2.11], "O219": [3.24, 1.26, -3.48], "In22": [-1.35, 3.31, -3.56], "O114": [3.03, 4.23, 0.39], "O81": [2.8, 4.25, -2.93], "O142": [5.3, 2.37, -1.56], "Zn62": [4.6, 3.86, -0.62], "Zn23": [1.5, 4.13, -4.4], "O111": [-0.32, 4.0, -5.27], "O74": [1.44, -4.81, -4.38], "O138": [2.56, 3.34, -5.86], "Ga10": [4.33, 5.07, -3.42], "O258": [5.46, 5.06, -1.94]}}, "change of HSE06's formation energy in a cell of twice the area, eV": 0.21, "higher_forms_without_the_electronic_search": {"r²SCAN": [{"eV_higher": 0.06, "net_spin_moment_mu_B": 0, "new_bonds_angstrom": {"Zn28–O91": 2.1, "Zn61–O81": 2.06, "Zn61–O219": 1.99, "Zn62–O258": 2.02, "O123–Ga274": 1.88, "O228–Ga274": 1.92, "O239–Ga274": 1.93, "O245–Ga274": 1.84}, "broken_bonds_angstrom": {"Zn28–O123": 2.43, "Zn28–O219": 2.78, "Zn61–O123": 2.93, "Zn61–O245": 4.12, "Zn62–O239": 3.24, "Zn64–O219": 2.76}}, {"eV_higher": 0.29, "net_spin_moment_mu_B": 0, "new_bonds_angstrom": {"Zn34–O143": 2.25, "Zn62–O258": 2.23, "O87–Al192": 2.08, "O101–Al186": 1.98, "O104–Al146": 1.93, "O114–Al166": 2.07, "O123–Ga274": 1.93, "Al166–O211": 2.2, "Al180–O257": 1.89, "O228–Ga274": 1.93, "O239–Ga274": 1.96, "O245–Ga274": 1.84, "O255–Ga274": 2.02}, "broken_bonds_angstrom": {"Ga9–O104": 3.03, "Zn24–O255": 2.61, "Zn28–O123": 2.87, "Zn61–O245": 3.09, "Zn62–O239": 3.64, "O101–Al149": 3.0, "O114–Al180": 2.46, "Al149–O257": 3.21}}]}}, {"charge": "+2", "formation_energy_eV": {"HSE06": -3.46, "HISS": -4.48, "r²SCAN": -1.9}, "in_HSE06": {"net_spin_moment_mu_B": 1, "atoms": [{"atom": "Ga274", "bonds_angstrom": {"O245": 1.837, "O228": 1.972, "O255": 1.972, "O123": 2.047, "Zn61": 2.694}, "iao_charge": 0.61}, {"atom": "Ga3", "bonds_angstrom": {"O259": 1.828, "O102": 1.831, "O88": 1.865, "O140": 1.908}, "bond_angles_degrees": [87.1, 94.9, 104.6, 115.2, 117.2, 133.5], "iao_charge": 0.96, "iao_charge_in_the_clean_stack": 0.97}, {"atom": "O77", "bonds_angstrom": {"Ga4": 1.848, "Ga9": 1.855, "Zn38": 2.134}, "bond_angles_degrees": [103.6, 114.5, 125.9], "iao_charge": -0.88, "iao_charge_in_the_clean_stack": -0.79}, {"atom": "Ga9", "bonds_angstrom": {"O247": 1.787, "O258": 1.791, "O77": 1.855, "O237": 1.889}, "bond_angles_degrees": [94.5, 104.0, 110.4, 113.0, 114.9, 120.0], "iao_charge": 1.05, "iao_charge_in_the_clean_stack": 1.06}, {"atom": "O104", "bonds_angstrom": {"Al186": 1.849, "Zn38": 1.942, "Al146": 1.973, "Zn24": 2.104}, "bond_angles_degrees": [94.5, 99.3, 100.0, 107.8, 111.7, 136.8], "iao_charge": -1.06, "iao_charge_in_the_clean_stack": -1.06}, {"atom": "Zn24", "bonds_angstrom": {"O203": 1.917, "O247": 1.956, "O104": 2.104, "O273": 2.125, "O237": 2.239}, "iao_charge": 1.56, "iao_charge_in_the_clean_stack": 1.56}, {"atom": "O255", "bonds_angstrom": {"Al146": 1.926, "Ga274": 1.972, "Al144": 1.992, "Zn34": 2.041}, "bond_angles_degrees": [86.3, 90.8, 98.5, 98.8, 101.5, 165.8], "iao_charge": -0.95, "iao_charge_in_the_clean_stack": -1.07}, {"atom": "Zn38", "bonds_angstrom": {"O104": 1.942, "O102": 1.969, "O118": 1.976, "O77": 2.134}, "bond_angles_degrees": [81.1, 86.7, 101.2, 105.0, 114.7, 143.6], "iao_charge": 1.53, "iao_charge_in_the_clean_stack": 1.51}], "new_bonds_angstrom": {"Ga4–O114": 2.29, "Zn38–O77": 2.13, "Zn61–Ga274": 2.69, "Zn62–O258": 2.29, "O87–Al192": 2.04, "O101–Al186": 1.97, "O104–Al146": 1.97, "O123–Ga274": 2.05, "O228–Ga274": 1.97, "O245–Ga274": 1.84, "O255–Ga274": 1.97}, "broken_bonds_angstrom": {"Ga3–O77": 2.59, "Ga9–O104": 3.03, "Zn24–O255": 2.52, "Zn38–O269": 2.81, "Zn61–O123": 2.54, "Zn61–O245": 3.0, "O101–Al149": 2.79}, "largest_move_of_a_host_atom_angstrom": {"within 5 Å": 0.75, "beyond": 0.72}, "hirshfeld_spins": {"Ga274": 0.29, "O123": 0.13, "Zn61": 0.11, "O228": 0.06}, "hyperfine_couplings_MHz": [{"atom": "Ga274", "isotope": "Ga-69", "isotropic": 2373.5, "principal_values": [2313.9, 2320.5, 2486.1]}, {"atom": "O123", "isotope": "O-17", "isotropic": -220.9, "principal_values": [-258.3, -203.2, -201.2]}, {"atom": "Zn61", "isotope": "Zn-67", "isotropic": 101.2, "principal_values": [93.8, 97.7, 111.9]}, {"atom": "O228", "isotope": "O-17", "isotropic": -64.6, "principal_values": [-85.8, -54.2, -53.9]}], "localised_orbitals": [{"eV": 1.44, "spin": "up", "filling": 1.0, "share_on_the_near_atoms": 0.76, "largest_shares": {"Ga274": 0.28, "O123": 0.13, "Zn61": 0.1, "O228": 0.07}}], "included_correction_for_periodic_images_eV": 0.27, "near_atoms_angstrom": {"Ga274": [-0.08, -0.13, -0.2], "O228": [0.1, -0.54, 1.72], "O245": [-1.53, 1.0, -0.24], "O255": [-1.25, -1.71, -0.04], "O123": [0.54, -0.36, -2.14], "Zn61": [1.05, 2.01, -1.37], "Al146": [-2.82, -0.61, -0.21], "Zn52": [2.26, -1.14, -1.43], "Al163": [-1.41, 2.51, 0.69], "Al168": [1.76, -1.55, 1.83], "Al144": [-1.22, -1.89, 1.95], "O215": [1.99, -2.37, 0.16], "O70": [2.54, 0.13, 1.92], "Zn34": [0.12, -3.23, -0.06], "O257": [-1.07, 1.99, 2.33], "O239": [2.45, 2.22, -0.11], "Al149": [-0.64, 0.25, 3.26], "O118": [3.8, -0.2, -0.6], "O259": [2.36, -2.53, -2.83], "O273": [-2.52, -3.15, 1.96], "O104": [-4.07, -2.1, 0.1], "Zn24": [-2.76, -3.73, -0.07], "O203": [-1.11, -4.71, 0.0], "Al186": [-4.08, -2.11, 1.95], "Ga4": [2.9, -4.12, -0.03], "Zn38": [5.13, -1.66, -0.5], "O237": [-3.6, -3.82, -2.15], "O77": [4.38, -3.59, -1.0], "Ga3": [4.1, -2.61, -3.38], "O102": [5.26, -1.53, -2.46], "O247": [-4.19, -5.04, 0.19], "Ga9": [-5.09, -4.6, -1.29], "O88": [4.5, -1.87, -5.05], "O140": [4.27, -4.32, -4.21], "O258": [5.31, 4.93, -2.12]}}, "change of HSE06's formation energy in a cell of twice the area, eV": -0.21, "higher_forms_without_the_electronic_search": {"r²SCAN": [{"eV_higher": 0.04, "net_spin_moment_mu_B": 1, "new_bonds_angstrom": {"Zn61–Ga274": 2.7, "Zn62–O258": 2.26, "O87–Al192": 2.06, "O101–Al186": 1.99, "O104–Al146": 1.99, "O123–Ga274": 2.03, "O228–Ga274": 1.98, "O245–Ga274": 1.85, "O255–Ga274": 1.99}, "broken_bonds_angstrom": {"Ga9–O104": 3.08, "Zn24–O255": 2.55, "Zn61–O123": 2.54, "Zn61–O245": 3.08, "O101–Al149": 2.77}}, {"eV_higher": 0.69, "net_spin_moment_mu_B": 1, "new_bonds_angstrom": {"Zn52–Ga274": 2.78, "Zn62–O258": 2.23, "O70–Ga274": 2.21, "O228–Ga274": 1.84, "O239–Ga274": 1.97, "O245–Ga274": 2.01}, "broken_bonds_angstrom": {"Ga9–O104": 2.55, "Zn38–O269": 2.56, "Zn62–O239": 3.02, "O101–Al146": 2.54, "Al149–O257": 2.7}}]}}, {"charge": "+1", "formation_energy_eV": {"HSE06": -1.58, "HISS": -2.16, "r²SCAN": -0.82}, "in_HSE06": {"net_spin_moment_mu_B": 0, "atoms": [{"atom": "Ga274", "bonds_angstrom": {"O245": 1.884, "O228": 1.936, "O255": 1.996, "Zn61": 2.401, "Zn52": 2.852}, "iao_charge": 0.25}, {"atom": "Ga3", "bonds_angstrom": {"O259": 1.815, "O102": 1.827, "O88": 1.886, "O140": 1.913}, "bond_angles_degrees": [86.1, 94.3, 103.2, 116.9, 119.0, 133.1], "iao_charge": 0.96, "iao_charge_in_the_clean_stack": 0.97}, {"atom": "O77", "bonds_angstrom": {"Ga4": 1.846, "Ga9": 1.849, "Zn38": 2.171}, "bond_angles_degrees": [104.0, 114.9, 127.7], "iao_charge": -0.87, "iao_charge_in_the_clean_stack": -0.79}, {"atom": "Ga9", "bonds_angstrom": {"O258": 1.786, "O247": 1.788, "O77": 1.849, "O237": 1.893}, "bond_angles_degrees": [95.9, 106.3, 109.8, 110.2, 113.7, 120.7], "iao_charge": 1.05, "iao_charge_in_the_clean_stack": 1.06}, {"atom": "O104", "bonds_angstrom": {"Al186": 1.842, "Zn38": 1.964, "Al146": 1.983, "Zn24": 2.088}, "bond_angles_degrees": [92.9, 96.8, 103.1, 106.8, 109.2, 139.3], "iao_charge": -1.06, "iao_charge_in_the_clean_stack": -1.06}, {"atom": "Zn24", "bonds_angstrom": {"O203": 1.904, "O247": 1.959, "O273": 2.072, "O104": 2.088, "O237": 2.246}, "iao_charge": 1.56, "iao_charge_in_the_clean_stack": 1.56}, {"atom": "O255", "bonds_angstrom": {"Al146": 1.918, "Al144": 1.989, "Ga274": 1.996, "Zn34": 2.008}, "bond_angles_degrees": [88.1, 91.2, 96.9, 102.1, 104.7, 160.1], "iao_charge": -0.95, "iao_charge_in_the_clean_stack": -1.07}, {"atom": "Zn38", "bonds_angstrom": {"O104": 1.964, "O118": 1.978, "O102": 1.98, "O77": 2.171}, "bond_angles_degrees": [80.7, 86.6, 98.4, 103.2, 111.5, 149.7], "iao_charge": 1.53, "iao_charge_in_the_clean_stack": 1.51}], "new_bonds_angstrom": {"Zn38–O77": 2.17, "Zn52–Ga274": 2.85, "Zn61–Ga274": 2.4, "O87–Al192": 1.98, "O101–Al186": 1.87, "O104–Al146": 1.98, "Al179–O230": 1.99, "O228–Ga274": 1.94, "O245–Ga274": 1.88, "O255–Ga274": 2.0}, "broken_bonds_angstrom": {"Ga3–O77": 2.59, "Ga9–O104": 2.99, "Zn24–O255": 2.62, "Zn38–O269": 2.63, "Zn61–O123": 2.32, "Zn61–O245": 3.04, "O101–Al149": 2.79, "Al181–O230": 3.04}, "largest_move_of_a_host_atom_angstrom": {"within 5 Å": 0.85, "beyond": 0.85}, "localised_orbitals": [{"eV": 1.19, "spin": "both", "filling": 1.0, "share_on_the_near_atoms": 0.85, "largest_shares": {"Ga274": 0.28, "O123": 0.17, "Zn61": 0.12, "O245": 0.08}}], "included_correction_for_periodic_images_eV": 0.07, "near_atoms_angstrom": {"Ga274": [0.0, 0.0, 0.0], "O245": [-1.6, 0.99, -0.12], "O228": [0.15, -0.53, 1.86], "O255": [-1.15, -1.63, 0.02], "Zn61": [1.08, 1.61, -1.42], "O123": [0.77, -0.36, -2.62], "Al146": [-2.73, -0.57, -0.19], "Zn52": [2.19, -1.08, -1.47], "Al144": [-1.11, -1.92, 1.99], "Al163": [-1.4, 2.54, 0.72], "Al168": [1.77, -1.59, 1.84], "O215": [2.02, -2.34, 0.15], "Zn34": [0.13, -3.16, -0.16], "O257": [-1.06, 2.01, 2.37], "O70": [2.65, 0.05, 1.96], "O239": [2.5, 2.21, -0.13], "Al149": [-0.66, 0.24, 3.33], "O118": [3.82, -0.2, -0.65], "O273": [-2.37, -3.15, 1.9], "O104": [-3.96, -2.1, 0.06], "O259": [2.48, -2.58, -2.78], "Zn24": [-2.68, -3.75, -0.06], "O203": [-1.03, -4.7, -0.03], "Al186": [-3.94, -2.1, 1.9], "Ga4": [2.94, -4.04, -0.06], "Zn38": [5.23, -1.58, -0.5], "O237": [-3.51, -3.82, -2.14], "O77": [4.46, -3.55, -0.98], "Ga3": [4.2, -2.58, -3.36], "O102": [5.37, -1.5, -2.47], "O247": [-4.15, -5.01, 0.23], "Ga9": [-5.02, -4.57, -1.27], "O88": [4.59, -1.84, -5.05], "O140": [4.37, -4.29, -4.21], "O258": [5.45, 4.96, -2.12]}}, "change of HSE06's formation energy in a cell of twice the area, eV": -0.11, "higher_forms_without_the_electronic_search": {"r²SCAN": [{"eV_higher": 0.2, "net_spin_moment_mu_B": 0, "new_bonds_angstrom": {"Zn52–Ga274": 2.8, "Zn61–Ga274": 2.4, "O87–Al192": 2.06, "O101–Al186": 1.96, "O104–Al146": 2.01, "O228–Ga274": 1.93, "O245–Ga274": 1.89, "O255–Ga274": 2.05}, "broken_bonds_angstrom": {"Ga9–O104": 3.05, "Zn24–O255": 2.54, "Zn61–O245": 3.03, "O101–Al149": 2.78}}, {"eV_higher": 0.39, "net_spin_moment_mu_B": 0, "new_bonds_angstrom": {"Ga4–O114": 2.26, "Zn38–O77": 2.07, "Zn52–Ga274": 2.48, "O101–Al186": 1.96, "O104–Al146": 1.86, "O228–Ga274": 1.91, "O245–Ga274": 1.86, "O255–Ga274": 2.03}, "broken_bonds_angstrom": {"Ga3–O77": 2.58, "Ga9–O104": 2.93, "Zn24–O255": 2.39, "Zn38–O269": 3.11, "O101–Al149": 2.81, "Al146–O245": 2.85}}]}}], "charges_tried_and_not_held": {"r²SCAN": {"0": "an electron lay in the stack's own empty states, wholly or in part"}}, "agreement_of_the_functionals": {"formation_energies_of_one_sign": "3 of 3"}, "run_times": ["r²SCAN relaxation in our DFT code, 18 runs (273 to 274 atoms): 41 to 1,639 s each on 16 vCPUs (AMD EPYC, Intel Xeon, Intel Xeon 6975P-C).", "search of the defect's forms with the learned potential PET-MAD, 2 runs (274 atoms): 698 to 745 s each on 16 vCPUs (AMD EPYC).", "r²SCAN single point with a search for lower states in our DFT code (273 atoms): 156 s on 16 vCPUs (AMD EPYC).", "r²SCAN rough single points on the proposed forms in our DFT code, 8 runs (274 atoms): 133 to 254 s each on 16 vCPUs (AMD EPYC, AMD EPYC 9755, Intel Xeon, Intel Xeon 6975P-C).", "relaxations with a learned potential, and not DFT, 6 runs (274 atoms): 5 to 14 s each on one shared H100.", "r²SCAN single point with a search for lower states in our DFT code, 5 runs (274 atoms): 13 to 21 s each on one H100.", "r²SCAN relaxation in our DFT code, 10 runs (273 to 274 atoms): 12 to 33 s each on one H100.", "HSE06 relaxation in our DFT code (273 atoms): 400 s on 16 vCPUs (AMD EPYC).", "HSE06 single point with a search for lower states in our DFT code (273 atoms): 607 s on 32 vCPUs (AMD EPYC).", "HSE06 relaxation in our DFT code, 7 runs (274 to 547 atoms): 17 to 98 s each on one H100.", "HSE06 single point with a search for lower states in our DFT code, 5 runs (274 atoms): 38 to 69 s each on one H100.", "HISS single point with a search for lower states in our DFT code, 3 runs (274 atoms): 52 to 66 s each on one H100.", "HISS single point with a search for lower states in our DFT code (273 atoms): 625 s on 32 vCPUs (AMD EPYC).", "TASK single point with a search for lower states in our DFT code, 3 runs (274 atoms): 13 to 20 s each on one H100.", "TASK single point with a search for lower states in our DFT code (273 atoms): 135 s on 16 vCPUs (AMD EPYC).", "HSE06 relaxation in our DFT code (546 atoms): 30 s on one H200."]}